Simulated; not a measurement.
{"film": "amorphous Ta₂O₅", "guest": "Co", "method": "Plane-wave PAW DFT in our DFT code, at Γ, in fixed periodic cells with one added atom of the guest. Many starts were proposed by a learned potential, and r²SCAN found every structure here, with a cutoff of 330 eV, coarse grids and a held total spin. Energies are single points at those structures, with a free spin and the program's search for lower electronic states, in r²SCAN, r²SCAN+rVV10 and PBEsol at 570 eV, and in HSE06 and DD-PBE0 at 510 eV. (The cutoffs are smooth, and the program's warnings quote their upper ends, 10% higher.) Another method may prefer another site, spin or path than r²SCAN's. DD-PBE0 is PBE0 with 1/ε∞ of exact exchange, here 0.23. A full shell with a wide gap was tested for a magnetic state only in r²SCAN. There is no spin–orbit coupling, and no thermal or zero-point term. A cell's highest filled and lowest empty Kohn–Sham levels are given where they lie at the guest, shifted for its images, which can put them outside the gap.", "cells": "The film is modelled by 6 periodic cells, with no surface, which were chosen from 8 for a low energy and a wide gap. First the learned potential PET-MAD-S 1.6 quenched them from the melt at a median rate of about 70 K/ps, with springs to keep hot anions from pairing. r²SCAN, in an earlier build of our DFT code, then aged each by keeping whichever of over 100 local disturbances lowered it, and r²SCAN+rVV10 relaxed it to zero stress. This record uses 3 of them.", "check_against_measurements": "We found no measured energy of solution or charge level to check these against. Ten ions' bonds in silica, two silicate glasses and As₂Se₃ were a mean of 3.7% from those in X-ray absorption, and mostly too long, which missed our mark of 3%. The measured ions have compensating charges nearby, which these lack, and six are in a glass of another composition.", "known_errors": "Cells scatter by a median 0.14 eV, and in 10 trials another seed's first search moved the stablest energy by a mean of 0.15 eV (each about 6% of a typical one), and at worst by 0.65 eV. In cells four times as large, 9 energies at charge +1 moved by a mean of 0.02 eV (about 1%), 16 at +2 by 0.10 eV (2%), and 10 at higher charges by 0.25 eV (5%), and at worst by 0.53 eV. About a tenth of charged sites have a potential that is centred away from the guest, and can be further off. VASP's r²SCAN, at the same structures, differed from 21 energies of solution by a mean of 0.04 eV (1.5%). A search twice as hard found a site over 0.1 eV lower for 16 of 81 charges, and ended that much higher for 3. Real films have rarer and deeper sites, and other defects, than a few small cells do, and their density may differ.", "film_alone": {"atoms_in_a_cell": {"O": 75, "Ta": 30}, "density_g_per_cm3": 7.82, "r²SCAN_permittivity_at_Γ_as_a_median_of_three_cells": {"static": 22.33, "optical": 4.35}, "gap_at_Γ_eV": {"r²SCAN": 3.74, "r²SCAN+rVV10": 3.73, "PBEsol": 3.27, "HSE06": 4.81, "DD-PBE0": 5.39}}, "definitions": "An energy of solution is that of moving one atom from its own crystal (ferromagnetic hcp Co, relaxed in each semilocal method on a dense mesh), or from the vacuum, to the lowest site found in a cell. Any electrons go to or from the middle of that method's gap. A real contact sets another Fermi level, and each eV higher adds the charge × 1 eV, so a negative energy needn't mean that the metal dissolves. A charge is the whole cell's, and needn't be the guest's oxidation state. Its images are corrected by Kumagai and Oba's scheme. Charges from −1 to +3 were tried. A learned potential relaxed over 100 starts in a cell, in its voids and its bonds, and at each charge r²SCAN relaxed the lowest few and some others. In cell 1 r²SCAN also started from low sites found there for Rh, Sn and Ge. In cell 2 r²SCAN also started from low sites found there for Ge and Sn. In cell 3 r²SCAN also started from low sites found there for W and Al. The guest replaces no atom, so a slow reaction with the film could end lower. A charge has values only if r²SCAN leaves no loose electron, hole or spin in the film in at least half of the cells, though the film's own bonds may take up or give a pair of electrons. A level under 0 or over the gap lies in a band. Two of the film's atoms count as bonded up to 0.33 Å over their covalent radii's sum, unless both are Si, Ge, B or P and they share two or more N, O or C neighbours. A bond is listed as broken or made only if their distance also changes by over 0.5 Å, and a metal's contacts with metals, Si or Ge aren't listed.", "stablest_charge_at_mid-gap": {"r²SCAN": "+2", "r²SCAN+rVV10": "+2", "PBEsol": "+2", "HSE06": "+2", "DD-PBE0": "+2"}, "its_mean_energy_of_solution_eV": {"from_its_crystal": {"r²SCAN": -0.85, "r²SCAN+rVV10": -0.93, "PBEsol": 0.42}, "from_the_free_atom": {"r²SCAN": -5.47, "r²SCAN+rVV10": -5.82, "PBEsol": -5.41, "HSE06": -5.43, "DD-PBE0": -5.41}}, "references'_moments_μB": {"the_free_atom": 3.0, "an_atom_of_its_crystal": {"r²SCAN": 1.8, "r²SCAN+rVV10": 1.7, "PBEsol": 1.6}}, "mean_charge_levels_over_the_valence_edge_eV": {"r²SCAN": {"+3/+2": 0.93, "+2/+1": 2.87, "+1/0": 3.52}, "r²SCAN+rVV10": {"+3/+2": 0.92, "+2/+1": 2.87, "+1/0": 3.51}, "PBEsol": {"+3/+2": 1.1, "+2/+1": 2.19, "+1/0": 2.82}, "HSE06": {"+3/+2": 1.2, "+2/+1": 4.07, "+1/0": 4.46}, "DD-PBE0": {"+3/+2": 1.52, "+2/+1": 4.28, "+1/0": 4.71}}, "methods_agree_on": {"the_stablest_charge": true, "the_sign_from_its_crystal": false, "the_sign_from_the_free_atom": true}, "by_charge": {"0": {"mean_from_its_crystal_eV": {"r²SCAN": 1.81, "r²SCAN+rVV10": 1.72, "PBEsol": 2.15}, "mean_from_the_free_atom_eV": {"r²SCAN": -2.82, "r²SCAN+rVV10": -3.18, "PBEsol": -3.67, "HSE06": -1.72, "DD-PBE0": -1.8}, "r²SCAN_lowest_sites": {"cell 1": {"film's_bonds_changed": "none", "neighbours_Å": "O 1.96, O 2.01, O 2.03, O 2.23", "guest's_Bader_charge_e": 0.96, "cell's_moment_μB": 1.0, "guest's_Hirshfeld_moment_μB": 2.03}, "cell 2": {"from_its_crystal_eV": 1.98, "film's_bonds_changed": "none", "neighbours_Å": "O 1.87, O 1.91, O 2.09, O 2.29, Ta 2.43", "guest's_Bader_charge_e": 0.7, "cell's_moment_μB": 1.0, "guest's_Hirshfeld_moment_μB": 1.39, "highest_filled_level": {"over_the_film's_valence_edge_eV": 2.78, "share_on_the_guest": 0.72}}, "cell 3": {"from_its_crystal_eV": 1.74, "film's_bonds_changed": "none", "neighbours_Å": "O 1.95, O 1.99, O 2.05, O 2.12, Ta 2.56", "guest's_Bader_charge_e": 0.59, "cell's_moment_μB": 1.0, "guest's_Hirshfeld_moment_μB": 1.36, "highest_filled_level": {"over_the_film's_valence_edge_eV": 2.5, "share_on_the_guest": 0.81}}}}, "+1": {"mean_from_its_crystal_eV": {"r²SCAN": 0.16, "r²SCAN+rVV10": 0.07, "PBEsol": 0.97}, "mean_from_the_free_atom_eV": {"r²SCAN": -4.47, "r²SCAN+rVV10": -4.82, "PBEsol": -4.85, "HSE06": -3.77, "DD-PBE0": -3.82}, "r²SCAN_lowest_sites": {"cell 1": {"charge_correction_in_that_eV": 0.08, "film's_bonds_changed": "none", "neighbours_Å": "O 1.96, O 2.01, O 2.03, O 2.21", "guest's_Bader_charge_e": 0.97, "cell's_moment_μB": 2.0, "guest's_Hirshfeld_moment_μB": 2.03, "highest_filled_level": {"over_the_film's_valence_edge_eV": 2.24, "share_on_the_guest": 0.82}}, "cell 2": {"from_its_crystal_eV": 0.37, "charge_correction_in_that_eV": 0.07, "film's_bonds_changed": "none", "neighbours_Å": "O 2.07, O 2.10, O 2.13, O 2.19, O 2.23, O 2.27, Ta 2.65", "guest's_Bader_charge_e": 0.98, "cell's_moment_μB": 2.0, "guest's_Hirshfeld_moment_μB": 1.94, "highest_filled_level": {"over_the_film's_valence_edge_eV": 2.15, "share_on_the_guest": 0.84}}, "cell 3": {"from_its_crystal_eV": 0.09, "charge_correction_in_that_eV": 0.08, "film's_bonds_changed": "none", "neighbours_Å": "O 2.07, O 2.08, O 2.08, O 2.09, O 2.17, O 2.45", "guest's_Bader_charge_e": 1.04, "cell's_moment_μB": 2.0, "guest's_Hirshfeld_moment_μB": 1.99, "highest_filled_level": {"over_the_film's_valence_edge_eV": 2.66, "share_on_the_guest": 0.85}, "atoms_within_3.6_Å_of_the_guest_xyz": "O -0.46 0.74 1.88; O -0.96 -1.74 -0.62; O -1.45 0.89 -1.20; O 1.90 -0.72 0.47; O 1.27 1.68 -0.49; O 0.93 -0.59 -2.19; Ta 0.19 1.40 -2.21; Ta 2.61 1.25 0.70; Ta 0.04 -2.37 -2.09; O -2.53 -1.48 1.57; Ta -1.74 -0.36 2.86; O -0.19 -1.73 2.93; O 2.17 0.93 2.51; Ta 2.53 -2.40 0.78"}}}, "+2": {"mean_from_its_crystal_eV": {"r²SCAN": -0.85, "r²SCAN+rVV10": -0.93, "PBEsol": 0.42}, "mean_from_the_free_atom_eV": {"r²SCAN": -5.47, "r²SCAN+rVV10": -5.82, "PBEsol": -5.41, "HSE06": -5.43, "DD-PBE0": -5.41}, "r²SCAN_lowest_sites": {"cell 1": {"charge_correction_in_that_eV": 0.28, "film's_bonds_changed": "none", "neighbours_Å": "O 1.93, O 1.94, O 1.96, O 2.00", "guest's_Bader_charge_e": 1.38, "cell's_moment_μB": 3.0, "guest's_Hirshfeld_moment_μB": 2.61, "highest_filled_level": {"over_the_film's_valence_edge_eV": 1.0, "share_on_the_guest": 0.83}, "lowest_empty_level": {"over_the_film's_valence_edge_eV": 3.18, "share_on_the_guest": 0.55}, "atoms_within_3.6_Å_of_the_guest_xyz": "O -0.36 -1.87 -0.33; O -1.40 1.01 0.88; O 1.82 0.58 0.45; O -0.47 1.23 -1.50; O 0.45 -0.04 2.78; Ta -1.34 0.44 2.72; Ta -1.65 2.57 -0.45; O 2.00 0.36 -2.39; O 0.22 3.18 0.04; O -0.56 -0.89 -3.05; Ta -1.27 -2.20 -2.02; Ta 3.09 0.66 -0.99; O -2.40 -1.08 2.14; Ta 0.21 1.01 -3.27; Ta 2.41 0.36 2.44"}, "cell 2": {"from_its_crystal_eV": -0.5, "charge_correction_in_that_eV": 0.24, "film's_bonds_changed": {"broken": {"Ta–O": 1}, "made": {"Ta–O": 2}}, "neighbours_Å": "O 2.01, O 2.02, O 2.08, O 2.09, O 2.20", "guest's_Bader_charge_e": 1.42, "cell's_moment_μB": 3.0, "guest's_Hirshfeld_moment_μB": 2.67, "highest_filled_level": {"over_the_film's_valence_edge_eV": 1.02, "share_on_the_guest": 0.83}, "lowest_empty_level": {"over_the_film's_valence_edge_eV": 2.98, "share_on_the_guest": 0.83}}, "cell 3": {"from_its_crystal_eV": -1.02, "charge_correction_in_that_eV": 0.32, "film's_bonds_changed": "none", "neighbours_Å": "O 1.93, O 1.98, O 2.04, O 2.17, O 2.34, O 2.36", "guest's_Bader_charge_e": 1.43, "cell's_moment_μB": 3.0, "guest's_Hirshfeld_moment_μB": 2.65, "highest_filled_level": {"over_the_film's_valence_edge_eV": 0.97, "share_on_the_guest": 0.8}, "lowest_empty_level": {"over_the_film's_valence_edge_eV": 3.28, "share_on_the_guest": 0.74}}}}}, "charges_with_no_value": {"−1": "In r²SCAN an electron lies in the film, away from the guest, in most or all of the cells."}, "doubts": ["Some of these results are doubtful; see the notes after them."], "notes_on_the_results": {"doubts": ["At charge 0 in cell 1, in r²SCAN, r²SCAN+rVV10, PBEsol, HSE06 and DD-PBE0, an electron lies in the film, away from the guest.", "At charge 0 in cell 1, the state in r²SCAN, r²SCAN+rVV10, PBEsol, HSE06 and DD-PBE0 has a moment of about 1 μB, but the structure was found with 3.", "At charge 0, the cells' sites rank quite differently in PBEsol than in r²SCAN, so the mean there is probably too high, and its levels unsure."]}, "run_times": ["the guest's starting places, by geometry alone, 3 runs: 10 to 11 s each on 4 vCPUs (Intel Xeon).", "relaxations with a learned potential, and not DFT, 30 runs (106 atoms): 5 to 17 s each on one shared H100.", "relaxations at each charge, in r²SCAN at the searches' cutoff, in our DFT code, 3 runs (106 atoms): 311 to 429 s each on one H100.", "relaxations at each charge, in r²SCAN at the searches' cutoff, in our DFT code, 12 runs (106 atoms): 1,005 to 2,527 s each on 4 vCPUs (AMD EPYC 9755).", "single points in r²SCAN, then r²SCAN+rVV10, then PBEsol, with the search for lower states, in our DFT code, 15 runs (105 to 106 atoms): 105 to 1,213 s each on 8 vCPUs (AMD EPYC, AMD EPYC 9755, Intel Xeon).", "single points in HSE06, then DD-PBE0, with the search for lower states, in our DFT code, 3 runs (105 atoms): 15 to 18 s each on one H200.", "relaxations of the film with the guest taken out, in r²SCAN at the searches' cutoff, in our DFT code, 3 runs (105 atoms): 275 to 833 s each on 4 vCPUs (AMD EPYC 9755, Intel Xeon).", "single points in HSE06, then DD-PBE0, with the search for lower states, in our DFT code, 12 runs (106 atoms): 31 to 70 s each on one H100.", "the free atom in r²SCAN, in our DFT code (1 atoms): 367 s on 8 vCPUs (AMD EPYC).", "the free atom in r²SCAN+rVV10, in our DFT code (1 atoms): 169 s on 8 vCPUs (AMD EPYC).", "the free atom in PBEsol, in our DFT code (1 atoms): 37 s on 8 vCPUs (AMD EPYC).", "the free atom in HSE06, in our DFT code (1 atoms): 197 s on 8 vCPUs (AMD EPYC).", "the free atom in DD-PBE0, in our DFT code (1 atoms): 124 s on 8 vCPUs (AMD EPYC).", "the guest's own crystal, relaxed in r²SCAN, in our DFT code (2 atoms): 24 s on 8 vCPUs (AMD EPYC).", "the guest's own crystal, relaxed in r²SCAN+rVV10, in our DFT code (2 atoms): 17 s on 8 vCPUs (AMD EPYC).", "the guest's own crystal, relaxed in PBEsol, in our DFT code (2 atoms): 10 s on 8 vCPUs (AMD EPYC)."]}